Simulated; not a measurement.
{"formula": "CsCdHSe2", "space_group": "Cmme", "property": "effective masses", "method": {"name": "r²SCAN+rVV10 without spin–orbit coupling or phonons, as the bare bands' conductivity masses, averaged over each edge's carriers at 300 K", "program": "The DFT code and BoltzTraP2 26.3.1", "known_error": "In our tests against HSE06 with spin–orbit coupling, r²SCAN's mean masses were 8% off for the electrons of 12 semiconductors and 13% off for the holes of nine, which were mostly too light."}, "notes": ["A carrier's mass is the harmonic mean over directions.", "The distance to the next band is the least at one k-point, among the states within 0.1 eV of the edge.", "Coordinates of k are in the reciprocal axes of the conventional cell.", "The remaining notes are on the crystal's structure and ground state.", "The gap in r²SCAN+rVV10 is typically 20 to 30% too narrow, by our tests."], "values": {"electron_mass_mₑ": 0.25, "electron_masses_by_direction_mₑ": {"along a": 0.24, "along b": 0.25, "along c": 0.26}, "electron_density_of_states_mass_mₑ": 0.24, "effective_density_of_conduction_states_at_300_K_per_cm3": 3e+18, "conduction_bottom_at": "Γ", "distance_to_the_next_conduction_band_eV": 0.95, "hole_mass_mₑ": 1.1, "hole_masses_by_direction_mₑ": {"along b": 0.71, "along c": 1.1, "along a": 2.2}, "hole_density_of_states_mass_mₑ": 1.8, "effective_density_of_valence_states_at_300_K_per_cm3": 6.1e+19, "valence_top_at": "near k = (0.31, 0, 0)", "distance_to_the_next_valence_band_eV": 0.04}, "structure": {"cell": {"a": 6.69, "b": 14.065, "c": 5.688}, "sites": [["Cs", "4g", 0, 0.25, 0.2335], ["Cd", "4a", 0.25, 0, 0], ["H", "4d", 0, 0, 0.5], ["Se", "8m", 0, 0.0931, 0.7171]], "relaxed_in": "r²SCAN+rVV10", "starting_structure": "a calculated one from the Alexandria database"}, "ground_state": {"method": "r²SCAN+rVV10", "program": "dft", "energy_above_hull_meV_per_atom": 57, "magnetic_order": "none"}, "run_times": {"this_property": ["r²SCAN+rVV10 single point with band energies, 2 runs (10 atoms, 36 k-points): 10 s (bands at 1 k-point) and 23 s (bands at 42 k-points) on 4 vCPUs (Intel Xeon).", "r²SCAN+rVV10 single point with band energies, 5 runs (10 atoms, 36 k-points): from 13 s to 22 s (both of those: bands at 320 k-points) on 16 vCPUs (Intel Xeon), summing to 85 s.", "BoltzTraP2, band interpolation and Boltzmann transport (10 atoms, 4 bands, 634 irreducible k-points): 20 s on 4 vCPUs (AMD EPYC).", "Together these used 26 vCPU-minutes."]}}